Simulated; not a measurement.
{"formula": "V6CrMn", "space_group": "Amm2", "property": "surface energy and work function", "of": {"face": "(0 1 1)", "terminations": ["VMn, with VCr at 1.19 Å beneath it as cut", "2 V, with 2 V at 1.18 Å and VCr at 2.42 Å beneath it as cut"]}, "method": {"name": "r²SCAN on a slab", "program": "dft", "known_error": "In our r²SCAN tests on four faces of Fe and Ni, work functions were 0.25 to 1.0 eV too low, and Fe's mean surface energy matched measurement; other magnets' are untested."}, "notes": ["The slab was started in the crystal's magnetic order, and no other was tried at the face.", "The surface stress is rough: in our test on one face of a metal, it went from 0.8 to 1.9 N/m with the mesh and the thickness.", "The moments are sizes, for each element's outermost atoms, however deep those lie. Each is within a sphere whose radius is about 0.4 of its atom's shortest bond, so a change in that bond at the face changes the value by that alone.", "The slab's two sides differ, so its energy and stress are their means, and any pair of numbers is in the order of the terminations.", "The slab is bare and stoichiometric. A learned potential (PET-OMat) chose its cut and starting positions, from which r²SCAN relaxed it, with its middle held. A reconstruction may have been missed, and no other thickness was tried.", "The remaining notes are on the crystal's structure and ground state.", "r²SCAN puts the magnetic metals Cr, Fe and Co too low in energy beside many of their compounds, so one that has been made can seem unstable, most of all where that element is among its competing phases.", "r²SCAN can give a metal moments that are too large, or that the real one lacks, and can choose the wrong order."], "structure": {"cell": {"a": 4.175, "b": 5.946, "c": 8.347}, "sites": [["V", "2a", 0, 0, 0], ["V", "2b", 0.5, 0, 0.2304], ["V", "4d", 0, 0.2458, 0.7406], ["V", "4e", 0.5, 0.2448, 0.4893], ["Cr", "2a", 0, 0, 0.4893], ["Mn", "2b", 0.5, 0, 0.7401]], "relaxed_in": "r²SCAN", "starting_structure": "a calculated one from the Alexandria database", "slab": {"atoms": 24, "thickness_A": 14.5, "surface_cell": {"a": 4.18, "b": 5.12, "gamma": 90.0}}}, "values": {"mean_surface_energy_J_per_m2": 2.68, "work_function_eV": [3.92, 4.06], "mean_tensile_surface_stress_averaged_over_directions_N_per_m": 0.4, "outer_atoms_move_out_from_slab_middle_A": [{"Mn": -0.06, "V": 0.08}, {"V": -0.08}], "moment_within_spheres_of_topmost_atoms_μB": [{"Mn": 3.39, "V": 2.15, "Cr": 2.18}, {"Mn": 1.93, "V": 1.56, "Cr": 1.39}], "their_moment_within_spheres_in_the_crystal_μB": [{"Mn": 1.95, "V": 0.96, "Cr": 1.42}, {"Mn": 1.95, "V": {"least": 0.37, "greatest": 0.94}, "Cr": 1.42}]}, "ground_state": {"method": "r²SCAN", "program": "dft", "energy_above_hull_meV_per_atom": 30, "magnetic_order": "ferrimagnetic"}, "notes_on_the_results": {"notes": ["The cut breaks 37.4 V–V (2.52 to 3.04 Å), 28.0 V–Mn (2.55 to 3.01 Å) and 9.3 V–Cr (2.56 to 2.97 Å) bonds per nm², for the two new faces together.", "Another cut of this face gives 2.86 J/m², as the mean of its two sides."]}, "run_times": {"this_property": ["The learned potential PET-OMat, first guess at the structure, which DFT may not use (8 atoms): 11 s on 4 vCPUs (AMD EPYC).", "The learned potential PET-OMat, screening and relaxations of candidate slabs, 3 runs (at most 96 atoms): from 22 s (1 face) to 2.5 min (12 faces) on 16 vCPUs, summing to 4.0 min.", "r²SCAN relaxation in a fixed cell, 5 runs (24 atoms, spin-polarised, cell with vacuum): from 80 s (63 k-points, 7 steps) to 3.3 min (63 k-points, 6 steps) on 16 vCPUs, summing to 11 min.", "r²SCAN single point, 8 runs (spin-polarised): from 27 s (8 atoms, 1,936 k-points) to 3.3 min (24 atoms, 143 k-points, cell with vacuum) on 16 vCPUs, summing to 12 min.", "Together these used 7.1 vCPU-hours.", "These runs were for 5 cuts of its faces together."]}}